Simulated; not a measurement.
{"formula": "Cs3Cr2I9", "space_group": "R-3c", "property": "magnetic ground state among collinear orders", "method": {"name": "r²SCAN+U+rVV10 (U = 1 eV on Cr)", "program": "dft", "known_error": "On oxides and halides with a U in our tests, it told rightly whether a magnet has a net moment or is an antiferromagnet in 158 of 184, missed measured ordered moments by 0.3 μB on average, and gave an order to 10 of 11 that really have none. Its competing phases and elements may have used any of our builds. Put on one zero, their energies agreed within 0.13 meV per atom in nine of ten, but about one magnetic run in fifty ended in another state."}, "notes": ["The moments are spins alone, and a site's is that within a sphere whose radius is about 0.4 of its atom's shortest bond.", "A label such as I1 counts that element's sites, in the structure's order.", "The values with spin–orbit coupling rest on a further run, with no atom moved and the spins started along c. All the others leave it out.", "A real form can lie above another if it is made at high pressure or temperature. DFT can also misrank two forms, as r²SCAN puts rutile above anatase, and hcp Co above bcc.", "In our tests on five chlorides and bromides, the gap in r²SCAN with a U was up to 1.5 eV too narrow.", "With spin–orbit coupling a gap in r²SCAN+U+rVV10 is usually too narrow, so it needn't be nearer the real one than the gap without."], "caution": "Some of these results are doubtful; see the notes after them.", "values": {"magnetic_order": "antiferromagnetic", "kind_of_order_is_decided_in_this_method": true, "net_moment_μB_per_formula_unit": 0.0, "site_moments_μB": {"Cr": [3.17, -3.17], "I1": [0.08, -0.08], "I2": [0.05, -0.05]}, "with_spin_orbit": {"sizes_of_spin_moments_μB": {"Cr": 3.18}}, "without_it_on_the_same_k_points": {"sizes_of_spin_moments_μB": {"Cr": 3.17}}, "list_of_orders": [{"order": "the ground state's order (spins opposed in none of the Cr–Cr pairs at 3.57 Å, all at 6.66 Å and all at 7.96 Å)", "energy_meV_per_magnetic_atom": -3.1}, {"order": "spins opposed in none of the Cr–Cr pairs at 3.57 Å, none at 6.66 Å and 2/3 at 7.96 Å", "energy_meV_per_magnetic_atom": -2.4}, {"order": "spins opposed in none of the Cr–Cr pairs at 3.57 Å, all at 6.66 Å and 1/3 at 7.96 Å", "energy_meV_per_magnetic_atom": -2.4}, {"order": "parallel spins", "energy_meV_per_magnetic_atom": 0}, {"order": "spins opposed in all of the Cr–Cr pairs at 3.57 Å, all at 6.66 Å and all at 7.96 Å", "energy_meV_per_magnetic_atom": 2.5}]}, "structure": {"cell": {"a": 13.792, "c": 20.461}, "sites": [["Cs", "18e", 0.3392, 0, 0.25], ["Cr", "12c", 0, 0, 0.1628], ["I", "18e", 0.8428, 0, 0.25], ["I", "36f", -0.0017, 0.1649, 0.0921]], "relaxed_in": "r²SCAN+U+rVV10 (U = 1 eV on Cr)", "starting_structure": "a measured one from the Crystallography Open Database"}, "ground_state": {"method": "r²SCAN+U+rVV10", "program": "dft", "energy_above_hull_meV_per_atom": 16}, "notes_on_the_results": {"notes": ["By their coarse meshes of k-points, the list's energies can be several meV off.", "Its volume ends 6% smaller than in the measured structure from which it began, which is beyond the usual error.", "The crystal lies 16 meV per atom above another structure of this formula, a measured one (COD 1530275) in space group P6_3/mmc.", "Spins are parallel out to 3.57 Å, and opposed in all of the Cr–Cr pairs at 6.66 Å and in all at 7.96 Å. The spins form (101) layers 1.8 to 3.4 Å apart, two up and two down.", "This is the lowest state found from nine collinear starts. The list's distances and energies, per Cr, are from rougher runs with fewer k-points, on the structure relaxed from parallel spins. With the full k-points, and relaxed only where that promised a gain, this state lies 2.2 meV per Cr below parallel spins. Relaxing this order promised next to no gain, so its structure is the one to which the parallel start relaxed. The list leaves out further states, from +1.1 up.", "The ground state's band edges weren't searched for again with spin–orbit coupling, so its gap with that may be too wide."]}}